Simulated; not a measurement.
{"formula": "LaY2Au6", "space_group": "Immm", "property": "Mössbauer parameters", "of": {"nucleus": "197Au"}, "method": {"name": "r²SCAN", "program": "dft", "known_error": "Those of linear gold(I) were 11 to 38% too small, and those of square-planar gold(III) up to 1.9 mm/s off, most of all where the measured one is near zero."}, "notes": ["Spin–orbit coupling is left out, which can move the gradients at and beside Au. In our tests it moved some heavy elements' by next to nothing, and Bi's in Bi₂Se₃ by over half.", "The line was fitted to shifts from −1.47 to +2.45 mm/s, so one outside that range may be further off."], "values": {"sites": {"Au1": {"isomer_shift_mm_per_s": null, "quadrupole_splitting_mm_per_s": 3.8, "Vzz_1e21_V_per_m2": 32.6, "asymmetry": 0.79, "Vzz_axis": "along a"}, "Au2": {"isomer_shift_mm_per_s": null, "quadrupole_splitting_mm_per_s": -2.25, "Vzz_1e21_V_per_m2": -21.2, "asymmetry": 0.02, "Vzz_axis": "along c"}}}, "structure": {"cell": {"a": 3.766, "b": 7.542, "c": 14.599}, "sites": [["La", "2a", 0, 0, 0], ["Y", "4j", 0.5, 0, 0.3588], ["Au", "4h", 0, 0.1824, 0.5], ["Au", "8l", 0, 0.3079, 0.3213]], "relaxed_in": "r²SCAN", "starting_structure": "a calculated one from the Alexandria database"}, "ground_state": {"method": "r²SCAN", "program": "dft", "energy_above_hull_meV_per_atom": 84, "magnetic_order": "none"}, "notes_on_the_results": {"notes": ["The parameters are for atoms at rest. Velocities are for the γ ray of 77.3 keV. The splitting has the sign of eQVzz, for the ground level's tabulated quadrupole moment Q of +547 mb (Stone, IAEA, INDC(NDS)-0833, 2021). A site's number counts its element's sites in the structure's order.", "At Au1 the isomer shift comes out as +5.83 mm/s.", "At Au2 the isomer shift comes out as +4.65 mm/s.", "By Löwdin's projections in the DFT code, Au1's d orbitals hold 9.60 electrons, and dxy + dx²−y² − (dxz + dyz)/2 − dz² is −0.01, with z along the axis of Vzz; Au2's d orbitals hold 9.68 electrons, and dxy + dx²−y² − (dxz + dyz)/2 − dz² is +0.02, with z along the axis of Vzz. These counts move charge from anions to cations, so they compare only between sites with like neighbours, and to about 0.03 electron. A positive imbalance makes Vzz more positive, but uneven p orbitals, which aren't counted, often outweigh it.", "The isomer shift is against a source in Pt, from the density at the nucleus by a straight line that is fitted to the measured shifts of 12 sites. It misses those by nearly a fifth of their range, so the shift isn't given as a value."]}, "run_times": {"this_property": ["r²SCAN single point with electric field gradients (9 atoms, 2,160 k-points): 63 s on 16 vCPUs (Intel Xeon).", "r²SCAN single point with electric field gradients on a coarser k-mesh as a check (9 atoms, 1,080 k-points): 2.6 min on 4 vCPUs (Intel Xeon).", "r²SCAN single point (9 atoms, 540 k-points): 65 s on 4 vCPUs (Intel Xeon).", "Together these used 32 vCPU-minutes."]}}